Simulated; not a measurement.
{"formula": "MnPd6Au2", "space_group": "C2/m", "property": "magnetic moments under pressure", "method": {"name": "r²SCAN, from cells of slightly less and more volume with the shape and atoms relaxed, at 0 K", "program": "dft", "known_error": "In our tests of r²SCAN on three strongly magnetic metals, the net moment's fall with pressure was within 12% of the measured one in two of them, but three times too small in YFe₂, and in 29 crystals whose d ln m/d ln V was 1 or more, another meta-GGA found no magnetic order in half, and typically differed by a factor of two in the rest."}, "notes": ["The values leave out spin–orbit coupling.", "The remaining notes are on the crystal's structure and ground state.", "r²SCAN can give a metal moments that are too large, or that the real one lacks, and can choose the wrong order."], "values": {"log_moment_slope_with_log_volume": 0.23, "hydrostatic_bulk_modulus_GPa": 168}, "structure": {"cell": {"a": 8.816, "b": 3.968, "c": 8.354, "beta": 107.76}, "sites": [["Mn", "2a", 0, 0, 0], ["Pd", "4i", 0.0004, 0, 0.6688], ["Pd", "4i", 0.3341, 0, 0.1096], ["Pd", "4i", 0.3349, 0, 0.4447], ["Au", "4i", 0.3334, 0, 0.7782]], "relaxed_in": "r²SCAN", "starting_structure": "a calculated one from the Open Quantum Materials Database"}, "ground_state": {"method": "r²SCAN", "program": "dft", "energy_above_hull_meV_per_atom": 3, "magnetic_order": "ferromagnetic"}, "notes_on_the_results": {"notes": ["With 2% less and more volume (steps of 0.02 in ln V), and the shape and atoms relaxed, in the same magnetic order, the pressure changes by +3.54 and −3.17 GPa, which is a bulk modulus of 168 GPa. Each 1% of volume changes a by 0.31%, b by 0.37% and c by 0.31%, and the angles too.", "The integral of the spin density's size, which is 0.65 μB per atom, changes by −0.49% when squeezed and by +0.43% when stretched, so d ln m/d ln V is 0.23. The net moment changes by −0.026 and +0.023 μB per formula unit."]}, "run_times": {"this_property": ["r²SCAN relaxation in a fixed cell, 9 runs (9 atoms, 675 k-points, spin-polarised): from 21 s (2 steps) to 83 s (3 steps) on 16 vCPUs, summing to 8.1 min."]}}